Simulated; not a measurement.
{"property": "binding energies and charge levels of a defect pair", "host": "zinc-blende BAs", "formula": "BAs", "space_group": "F-43m", "defect": "As on a site of B next to Be on a site of B", "symbol": "As_B–Be_B", "method": "The defects' values and the gaps are calculated by DFT, and not measured. The main ones are the hybrid HSE06's, with r²SCAN's beside them where those were obtained. The program is the DFT code, a plane-wave PAW code, at 420 eV, with one mean-value k-point in each supercell. In every functional the cell is held at r²SCAN's lattice, and the host's sites and the distances between them are r²SCAN's. At each charge r²SCAN relaxed many starts in the small cell (sites, bonds made or broken, spins and random moves), and the best of those in the main cell. HSE06 then relaxed the best few at the charges that might be stable, with further starts where a carrier might settle on one atom. In the main cell the lowest states' energies add r²SCAN's change from that k-point to a 2×2×2 mesh. Charged cells have Kumagai and Oba's correction (Phys. Rev. B 89, 195205), by our own code, with the static permittivity. Band edges are the perfect crystal's in the same functional, a hybrid's from a coarse mesh plus r²SCAN's change to a fine one, and they aren't shifted to the measured gap. As a check of the size, r²SCAN's lowest structures were relaxed again in the large cell. There is no spin–orbit coupling, dispersion term or vibrational energy. Each run's spin is collinear and fixed. Open shells with no net spin were tried only on dangling bonds in a covalent crystal, or where some moments had turned over by themselves. Holes on separate anions were mostly tried only with parallel spins, so their net spin is undecided.", "known_error": "Against 60 measured levels of pairs, most of them in Si and none a deep one in an oxide, this method's HSE06 missed by 0.09 eV on average and by at most 0.42, so close levels or spins may be in the wrong order, and 14 of the 60 came out metastable or at or beyond a band's edge. Against 18 measured binding energies HSE06 missed by 0.21 eV on average and by at most 0.74, nearly always binding too strongly. Other functionals' values weren't checked against measurements. Levels in wide-gap oxides and nitrides are probably less sure, since they move with the share of exact exchange. The large cell moved about 95% of r²SCAN's levels and bindings by 0.09 eV or less, though it tends to move a layered host's further. Searching 61 defects again, with three times the random moves, found a lower state in HSE06 for 5 of them, by 0.2 to 0.5 eV, and at 7 of 183 stable charges.", "definitions": "The two parts are nearest neighbours of their kinds of site, and an interstitial lies beside its partner or on an atom beside it. A binding energy is the separate parts' energy less the pair's, so it's positive where they attract. At a fixed charge the parts share it in the cheapest way that their counted states allow, which may leave a hole (h⁺) or an electron (e⁻) to the crystal. At a given Fermi level each has its own stable charge, and electrons come and go at that level. A neutral defect is the lowest of its neutral state and its charged ones with their carriers given to the crystal, at the band's edge or self-trapped. Each charge has the lowest sites, shape and spin that were found for it, so a level may join states on unlike sites. Levels are thermodynamic. Stable charges, structures and unlabelled values are HSE06's. A level at or just beyond an edge is of a localised state, and may lie inside the real gap, above all where HSE06's is too narrow. Another functional's values are for the same charges, from its own valence band, and may lie outside its own gap. They're left out where no such state was obtained in it, or its lowest isn't counted. A state isn't counted if a carrier has over 30% of its weight spread on the far half of the atoms, so shallow, hydrogen-like levels are missing, and such a donor or acceptor shows as charged across the gap. Nor is one in which the host breaks down at an extreme charge, by joining its anions with more holes than the parts bring or by further atoms leaving their sites, though most that have a milder charge's shape do count, as do most pairs with v_O at +2. Such states weren't searched in full. A state's energy is its cell's less the perfect cell's, with its electrons exchanged at the valence band's top and no reservoir for its atoms. Its nearest atoms are in Å from its middle. An atom's moment is the spin in its share of the cell, which can be a neighbour's dangling bond's. A small v is a vacancy.", "notes_with_values_in_HSE06_unless_they_name_another_method": [], "band_gap_eV": {"HSE06": 1.83, "r2SCAN": 1.38}, "binding_energies": {"at_fixed_charge": [{"reaction": "As_B(+2) + Be_B(-1) → As_B–Be_B(+1)", "binding_eV": {"HSE06": 0.91, "r2SCAN": 0.89, "r2SCAN_in_the_large_cell": 0.89}}, {"reaction": "As_B(+1) + Be_B(-1) → As_B–Be_B(0)", "binding_eV": {"HSE06": 0.52, "r2SCAN": 0.51, "r2SCAN_in_the_large_cell": 0.52}}, {"reaction": "As_B(0) + Be_B(-1) → As_B–Be_B(-1)", "binding_eV": {"HSE06": 0.18, "r2SCAN": 0.18, "r2SCAN_in_the_large_cell": 0.2}}], "by_fermi_level_in_HSE06": [{"fermi_level": "the valence band's top", "reaction": "As_B(+2) + Be_B(-1) → As_B–Be_B(+1)", "binding_eV": {"HSE06": 0.91}}, {"fermi_level": "mid-gap", "reaction": "As_B(+1) + Be_B(-1) → As_B–Be_B(+1) + e⁻", "binding_eV": {"HSE06": 0.83}}, {"fermi_level": "the conduction band's bottom", "reaction": "As_B(0) + Be_B(-1) → As_B–Be_B(-1)", "binding_eV": {"HSE06": 0.18}}], "between_neutral_defects_in_HSE06": {"binding_eV": {"HSE06": 1.82}, "with_their_carriers_in_the_crystal": ["Be_B(-1)"]}, "further_apart_in_r2SCAN": {"charge": 1, "about": "Some pairings beyond nearest neighbours, on the nearest pair's kinds of site, each relaxed once at its spin, with no search. A negative energy means that it's bound more strongly.", "pairings": [{"sites_apart_Å": 4.78, "energy_above_the_nearest_pair_eV": {"r2SCAN": 0.25}}]}}, "stable_charges_in_HSE06": [1, 0, -1], "charge_transition_levels": [{"transition": "(+1/0)", "above_valence_band_eV": {"HSE06": 1.22, "r2SCAN": 0.85, "r2SCAN_in_the_large_cell": 0.83}, "below_conduction_band_in_HSE06_eV": 0.61}, {"transition": "(0/-1)", "above_valence_band_eV": {"HSE06": 1.64, "r2SCAN": 1.28, "r2SCAN_in_the_large_cell": 1.23}, "below_conduction_band_in_HSE06_eV": 0.19}], "parts_alone": {"As_B": {"stable_charges_in_HSE06": [2, 1, 0], "charge_transition_levels": [{"transition": "(+2/+1)", "above_valence_band_eV": {"HSE06": 0.83, "r2SCAN": 0.47, "r2SCAN_in_the_large_cell": 0.46}, "below_conduction_band_in_HSE06_eV": 1.0}, {"transition": "(+1/0)", "above_valence_band_eV": {"HSE06": 1.3, "r2SCAN": 0.94, "r2SCAN_in_the_large_cell": 0.91}, "below_conduction_band_in_HSE06_eV": 0.53}]}, "Be_B": {"stable_charges_in_HSE06": [-1], "charge_transition_levels": []}}, "states": [{"method": "HSE06, with r²SCAN's change to the finer mesh in its energy", "charge": 1, "stable_for_fermi_levels_eV": [0.0, 1.22], "net_spin_μB": 0, "structure": "One As lies on a 4-fold site of B, with 4 As at 2.34 to 2.36 Å. One Be lies on a 4-fold site of B, with 4 As at 2.12 to 2.14 Å. Those two atoms are 3.43 Å apart.", "energy_eV": {"HSE06": -4636.161}, "of_which_Kumagai_Oba_correction_eV": 0.211, "nearest_atoms": ["As -0.03 1.21 -1.21", "Be 0.03 -1.21 1.21", "As -1.42 -0.12 0.12", "As 1.23 -2.41 -0.07", "As 1.23 0.08 2.41", "As -1.25 -2.42 2.42", "As -1.35 2.59 -2.58", "As 1.35 2.57 0.13", "As 1.35 -0.13 -2.57"]}, {"method": "HSE06, with r²SCAN's change to the finer mesh in its energy", "charge": 0, "stable_for_fermi_levels_eV": [1.22, 1.64], "net_spin_μB": 1, "structure": "One Be lies on a 4-fold site of B, with 4 As at 2.12 to 2.13 Å. One As lies on a 4-fold site of B, with 4 As at 2.37 to 2.41 Å. Those two atoms are 3.43 Å apart. Its largest moments, in μB, are 0.14 on As and 0.14 on As.", "energy_eV": {"HSE06": -4634.942}, "of_which_Kumagai_Oba_correction_eV": 0, "nearest_atoms": ["Be 1.21 0.01 -1.21", "As -1.21 -0.01 1.21", "As 0.12 -1.44 -0.12", "As 2.41 1.22 0.07", "As -0.07 1.22 -2.41", "As 2.42 -1.26 -2.42", "As -2.58 -1.38 2.58", "As -2.61 1.36 -0.18", "As 0.18 1.36 2.61"]}, {"method": "HSE06, with r²SCAN's change to the finer mesh in its energy", "charge": -1, "stable_for_fermi_levels_eV": [1.64, 1.83], "net_spin_μB": 0, "structure": "One As lies on a 4-fold site of B, with 4 As at 2.38 to 2.43 Å. One Be lies on a 4-fold site of B, with 4 As at 2.12 to 2.14 Å. Those two atoms are 3.53 Å apart.", "energy_eV": {"HSE06": -4633.305}, "of_which_Kumagai_Oba_correction_eV": 0.053, "nearest_atoms": ["As 0.00 1.25 -1.25", "Be 0.00 -1.25 1.25", "As -1.40 -0.12 0.12", "As 1.21 0.01 2.47", "As 1.21 -2.47 -0.01", "As -1.27 -2.47 2.47", "As -1.51 2.59 -2.59", "As 1.36 2.55 0.29", "As 1.36 -0.29 -2.55"]}], "search": {"charges_tried": [-3, -2, -1, 0, 1, 2, 3], "r2SCAN_relaxations_in_the_small_cell": 290, "r2SCAN_relaxations_in_the_main_cell": 14, "HSE06_relaxations": 3}, "host_crystal": {"lattice": "relaxed in r²SCAN", "primitive_cell_Å": ["2.3919 -2.3919 0.0000", "-2.3919 0.0000 -2.3919", "2.3919 2.3919 0.0000"], "atoms_Å": ["B 0.0000 0.0000 0.0000", "As 1.1960 -1.1960 -1.1960"], "static_permittivity_in_r2SCAN_xx_yy_zz": [9.4, 9.4, 9.4], "supercells": {"small": {"atoms": 64, "nearest_image_Å": 9.6}, "main": {"atoms": 216, "nearest_image_Å": 14.4, "matrix": [[-3, 0, 3], [-3, 0, -3], [-3, -6, -3]], "k_point": [0.23, -0.23, -0.25]}, "large": {"atoms": 512, "nearest_image_Å": 19.1}}}, "run_times": ["search of many r²SCAN relaxations, four at a time, in the small cell, 11 runs (64 atoms): 381 to 1,103 s each on 16 vCPUs (AMD EPYC).", "r²SCAN relaxation, in the main cell, 16 runs: 4 to 8 s each on one H100.", "HSE06 band edges, in the primitive cell (2 atoms): 8 s on 32 vCPUs (AMD EPYC).", "r²SCAN band edges, in the primitive cell, 2 runs (2 atoms): 6 to 22 s each on 32 vCPUs (AMD EPYC).", "HSE06 relaxation, in the main cell, 4 runs: 8 to 18 s each on one H100.", "r²SCAN single point, in the main cell on 2×2×2 k-points, 10 runs: 6 to 11 s each on one H100.", "r²SCAN single point, in the main cell, 3 runs: 4 to 5 s each on one H100.", "r²SCAN relaxation, in the large cell, 4 runs: 9 to 21 s each on one H100."]}